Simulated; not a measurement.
{"formula": "In3Sb", "space_group": "Pmmm", "property": "optical response and colour of a metal", "method": {"name": "r²SCAN+rVV10", "program": "dft", "known_error": "In our tests on 21 metals, its reflectance near 633 nm missed the measured one by 4 percentage points in the median, but by 19 to 28 in copper, TiN and AuAl₂, and in an earlier test by 38 in VN."}, "notes": ["The spectrum is that of independent particles, without local fields or spin–orbit coupling. The free electrons' damping isn't calculated, but taken as 0.1 eV. The transitions between bands are smeared by 0.1 eV, and their lifetimes, which would smooth peaks and dips, are left out.", "A reflectance is a flat surface's at normal incidence, and the colour is that of its mirror reflection in daylight. They and ε are means over polarisations. The film is free-standing and has that mean ε, and the sunlight is AM1.5G. The sphere is far smaller than the wavelength, and a value for a range is a mean over photon energy.", "The lowest plasmon is taken as the first energy at which ε₁ rises through zero with an ε₂ under 2, or under 5 if that zero is sharp. The strongest peak of energy loss can lie far higher. Over 8 eV ε₁ often grazes zero, so the plasmon can be many eV wide, and another zero could have counted. Its energy hasn't been tested against measurement."], "caution": "The crystal's structure or ground state is in some doubt; see the notes after the results.", "values": {"unscreened_plasma_energy_of_free_electrons_eV": 7.77, "least_unscreened_plasma_energy_over_polarisations_eV": 6.6, "polarisation_of_plasmon_and_onset": "along a", "lowest_plasmon_eV": 11.89, "interband_onset_eV": null, "reflectance_percent": {"450 nm": 83, "550 nm": 84, "633 nm": 84, "650 nm": 84}, "permittivity_at_633_nm": {"ε1": -38, "ε2": 28}, "interband_ε2": {"0.5 eV": 69, "0.75 eV": 99, "1 eV": 109, "1.25 eV": 79, "1.5 eV": 49, "2 eV": 26, "3 eV": 9.1, "5 eV": 1.9}, "plasmonic_quality_−ε1/ε2_at_633_nm": 1.4, "colour_CIELAB": {"L*": 94, "a*": -1, "b*": 1, "C*": 1}, "sunlight_absorbed_by_an_opaque_piece_percent": 17, "daylight_through_a_10_nm_film_percent": 11, "width_of_hyperbolic_range_eV": 0.0, "absorption_of_a_small_sphere_in_water_um2_per_um3": {"400 to 700 nm": 5.4, "700 to 1350 nm": 1.4}, "mean_interband_ε2_from_800_to_2500_nm": 85}, "structure": {"cell": {"a": 3.371, "b": 4.001, "c": 7.891}, "sites": [["In", "1a", 0, 0, 0], ["In", "2t", 0.5, 0.5, 0.2561], ["Sb", "1c", 0, 0, 0.5]], "relaxed_in": "r²SCAN+rVV10", "starting_structure": "a calculated one from the Alexandria database"}, "ground_state": {"method": "r²SCAN+rVV10", "program": "dft", "energy_above_hull_meV_per_atom": 145, "magnetic_order": "none"}, "notes_on_the_results": {"notes": ["The free electrons' plasma energy is 7.77 eV (8.7 along a, 7.9 along b and 6.6 along c). The plasmon is given for light polarised along a, where the crystal conducts best. With the transitions between bands, the lowest plasmon lies at 11.89 eV, where that polarisation's ε₁ rises through zero and ε₂, with the free electrons' part, is 0.17.", "Up to 8 eV, the mean ε₂ of the transitions between bands has a local peak of 107 at 1.0 eV. For light polarised along a, the ε₂ of the transitions between bands is already over 1 at 0.3 eV, the lowest energy that is looked at, so no onset is given. A clear window, in which it stays under 1 just above the plasmon, is looked for only where the plasmon lies under 5 eV.", "At 633 nm, by axis, ε is −49 + 22i along a, −30 + 32i along b and −37 + 30i along c. Depending on the polarisation, it reflects 89% along a, 79% along b and 83% along c, a contrast of 11 points by the unrounded values.", "The absorption of a small sphere of it in water has no strong, clear peak between 0.5 and 5 eV, but rises to 83 μm² per μm³ by 5 eV. The sphere's plasmon needs ε₁ near −3.5 and a small ε₂.", "From 0.74 eV to 0.93 eV, ε₁ is negative for one polarisation and positive for another. But to count as hyperbolic it has to be larger in size than ε₂ in both, and no such range is 0.05 eV wide. Within that stretch it comes nearest at 0.84 eV, where ε is −69 + 155i along a, −43 + 73i along b and 4.5 + 109i along c.", "The remaining notes are on the crystal's structure and ground state.", "The crystal's relaxation moved far from the starting structure."]}, "run_times": {"this_property": ["r²SCAN+rVV10 single point with independent-particle optics (4 atoms, 560 k-points, 280-point k-mesh for the optics, 60 bands, k·p interpolation between the k-points): 1.8 min on 4 vCPUs (Intel Xeon)."]}}